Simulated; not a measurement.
{"formula": "NiCo2S4", "space_group": "Fd-3m", "property": "phonon spectrum", "method": {"name": "harmonic phonons by finite displacements in r²SCAN", "program": "The DFT code for the forces and phonopy 4.13 for the interpolation, with our own scripts for the force constants and sums", "known_error": "In our tests on crystals that r²SCAN makes metals without moments, the entropy at 298 K was typically 2% from the measured one and at worst 13% too low (13 crystals), the highest optical frequency at Γ, without any longitudinal shift, typically 4% and at worst 14% (14), and the zone's boundary wasn't tested."}, "notes": ["The force constants are from frozen waves at 3 distinct wavevectors, on a superlattice that is at least 13 Å across.", "The electrons are smeared by 0.15 eV, which weakens any anomaly that comes from the Fermi surface.", "The sums over the modes are given whether or not the crystal survives to each temperature, and leave out anharmonicity, thermal expansion and the electrons' part.", "The k-points can move a metal's low modes far: in our tests a denser mesh raised one by half in one metal, and made a large imaginary one real in another.", "An instability that the Fermi surface causes between the calculated wavevectors could be missed, as could a weak one to a uniform strain.", "The Debye temperature is that of a Debye spectrum with the same mean frequency, and can lie far from the usual one, which rests on the sound waves.", "The dispersion's lines are in the reciprocal axes of the conventional cell, and run from Γ up to the wave that doubles the primitive cell. A point with * is interpolated, which is least sure for the lowest branches, and can make a real mode imaginary."], "values": {"has_imaginary_modes": false, "highest_frequency_cm-1": 415, "optical_frequencies_at_gamma_cm-1": [158, 158, 158, 168, 168, 168, 175, 175, 175, 229, 229, 247, 247, 247, 258, 263, 263, 270, 270, 270, 311, 311, 317, 317, 317, 330, 330, 330, 334, 334, 334, 363, 363, 363, 378, 378, 378, 411, 415], "frequencies_at_zone_boundary_cm-1": {"L": [88, 88, 125, 125, 143, 143, 164, 165, 180, 186, 190, 195, 195, 222, 222, 237, 237, 250, 270, 270, 285, 285, 287, 288, 288, 295, 330, 330, 332, 332, 334, 334, 334, 335, 365, 365, 367, 367, 374, 381, 402, 407], "X": [104, 104, 124, 124, 164, 164, 166, 166, 185, 185, 196, 196, 201, 201, 223, 223, 226, 226, 270, 270, 292, 292, 300, 300, 305, 305, 313, 313, 327, 327, 338, 338, 344, 344, 358, 358, 361, 361, 384, 384, 391, 391]}, "dispersion_cm-1": {"(ζ, 0, 0)": {"ζ = 0": [0, 0, 0, 158, 158, 158, 168, 168, 168, 175, 175, 175, 229, 229, 247, 247, 247, 258, 263, 263, 270, 270, 270, 311, 311, 317, 317, 317, 330, 330, 330, 334, 334, 334, 363, 363, 363, 378, 378, 378, 411, 415], "ζ = 1/2*": [59, 59, 113, 148, 148, 158, 163, 163, 171, 181, 182, 182, 217, 230, 231, 238, 238, 248, 266, 267, 275, 279, 279, 311, 311, 314, 314, 315, 328, 333, 333, 333, 337, 337, 362, 362, 369, 373, 373, 377, 403, 410], "ζ = 1": [104, 104, 124, 124, 164, 164, 166, 166, 185, 185, 196, 196, 201, 201, 223, 223, 226, 226, 270, 270, 292, 292, 300, 300, 305, 305, 313, 313, 327, 327, 338, 338, 344, 344, 358, 358, 361, 361, 384, 384, 391, 391]}, "(ζ, ζ, 0)": {"ζ = 0": [0, 0, 0, 158, 158, 158, 168, 168, 168, 175, 175, 175, 229, 229, 247, 247, 247, 258, 263, 263, 270, 270, 270, 311, 311, 317, 317, 317, 330, 330, 330, 334, 334, 334, 363, 363, 363, 378, 378, 378, 411, 415], "ζ = 1/2*": [87, 87, 130, 137, 144, 150, 161, 166, 168, 173, 181, 208, 215, 219, 224, 228, 234, 247, 272, 275, 277, 277, 283, 293, 303, 313, 315, 330, 331, 333, 334, 334, 334, 338, 360, 360, 366, 369, 379, 380, 399, 407], "ζ = 1": [104, 104, 124, 124, 164, 164, 166, 166, 185, 185, 196, 196, 201, 201, 223, 223, 226, 226, 270, 270, 292, 292, 300, 300, 305, 305, 313, 313, 327, 327, 338, 338, 344, 344, 358, 358, 361, 361, 384, 384, 391, 391]}, "(ζ, ζ, ζ)": {"ζ = 0": [0, 0, 0, 158, 158, 158, 168, 168, 168, 175, 175, 175, 229, 229, 247, 247, 247, 258, 263, 263, 270, 270, 270, 311, 311, 317, 317, 317, 330, 330, 330, 334, 334, 334, 363, 363, 363, 378, 378, 378, 411, 415], "ζ = 1/4*": [52, 52, 98, 149, 149, 154, 154, 164, 170, 181, 184, 184, 229, 229, 231, 240, 240, 254, 268, 268, 271, 271, 276, 306, 306, 309, 321, 321, 330, 330, 333, 335, 336, 336, 362, 362, 368, 374, 374, 378, 406, 413], "ζ = 1/2": [88, 88, 125, 125, 143, 143, 164, 165, 180, 186, 190, 195, 195, 222, 222, 237, 237, 250, 270, 270, 285, 285, 287, 288, 288, 295, 330, 330, 332, 332, 334, 334, 334, 335, 365, 365, 367, 367, 374, 381, 402, 407]}}, "density_of_states": {"bin_width_cm-1": 25, "percent_of_modes": [0, 0, 1, 2, 3, 7, 9, 7, 6, 8, 6, 9, 8, 16, 10, 6, 3]}, "mean_frequency_cm-1": 265, "mean_frequency_by_element_cm-1": {"Ni": 206, "Co": 222, "S": 301}, "debye_temperature_of_the_mean_frequency_K": 508, "widest_gap_cm-1": 14, "branch_groups": [{"branches": 34, "range_cm-1": [0, 344], "kinetic_energy_percent": {"S": 51, "Co": 34, "Ni": 16}}, {"branches": 8, "range_cm-1": [358, 415], "kinetic_energy_percent": {"S": 85}}], "zero_point_energy_meV_per_atom": 49.2, "vibrational_free_energy_meV_per_atom": {"50 K": 49, "100 K": 48, "200 K": 38, "298 K": 19, "600 K": -79, "1000 K": -266}, "vibrational_entropy_J_per_K_mol_atoms": {"50 K": 0.9, "100 K": 4.6, "200 K": 14.4, "298 K": 22.4, "600 K": 38.5, "1000 K": 51.0}, "isochoric_heat_capacity_J_per_K_mol_atoms": {"50 K": 2.4, "100 K": 9.4, "200 K": 18.4, "298 K": 21.6, "600 K": 24.0, "1000 K": 24.6}, "isochoric_specific_heat_at_298_K_J_per_g_K": 0.496, "mean_on_site_force_constant_N_per_m": {"Ni": 167, "Co": 191, "S": 183}, "rms_displacement_along_one_axis_at_298_K_Å": {"Ni": 0.071, "Co": 0.068, "S": 0.07}, "rms_displacement_along_one_axis_at_0_K_Å": {"Ni": 0.04, "Co": 0.039, "S": 0.045}}, "measured": ["Measured on Co2NiS4 (Fd-3m): highest zone-centre phonon 373 cm⁻¹ (nanostructure, Raman in argon)."], "structure": {"origin_choice": 2, "cell": {"a": 9.299}, "sites": [["Ni", "8a", 0.125, 0.125, 0.125], ["Co", "16d", 0.5, 0.5, 0.5], ["S", "32e", 0.259, 0.259, 0.259]], "relaxed_in": "r²SCAN", "starting_structure": "a calculated one from the Materials Project"}, "ground_state": {"method": "r²SCAN", "program": "dft", "energy_above_hull_meV_per_atom": 0, "magnetic_order": "none"}, "notes_on_the_results": {"notes": ["The zone's boundary is listed only where a wave doubles the cell. The softest mode there has 45% of its kinetic energy on S, 43% on Co and 11% on Ni, and moves the atoms mostly across the wavevector."]}, "run_times": {"this_property": ["r²SCAN single point (14 atoms, 8×8×8 k-mesh): 24 s on 4 vCPUs (Intel Xeon).", "r²SCAN single point, 14 runs: from 31 s (14 atoms, 8×8×8 k-mesh) to 1.7 min (28 atoms, 256 k-points) on 16 vCPUs (AMD EPYC), summing to 16 min.", "phonopy, phonon spectrum and thermal properties from given force constants (14 atoms): 2 s on 4 vCPUs (Intel Xeon).", "phonopy, phonon density of states from given force constants (14 atoms): 3 s on 4 vCPUs (Intel Xeon).", "phonopy, phonon dispersion from given force constants (14 atoms): 1 s on 4 vCPUs (Intel Xeon).", "Together these used 4.2 vCPU-hours."]}}